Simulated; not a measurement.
{"formula": "Sr2Fe2Ge2N", "space_group": "C2/m", "property": "electric field gradients and quadrupole couplings", "method": {"name": "r²SCAN", "program": "dft", "known_error": "In our tests on 74 crystals, none a known magnet or with a U, 83 quadrupole couplings lay typically 10% from the measured ones, but small ones can be far off, and in four salts with nearly degenerate d orbitals Fe's Mössbauer splittings were mostly 1.6 to 3 times too large."}, "notes": ["The gradients are for atoms at rest. Vzz is the tensor's principal value of largest size. A coupling is the size of eQVzz/h, for the isotope's tabulated quadrupole moment Q (Stone, IAEA, INDC(NDS)-0833, 2021).", "The gradients are those of the magnetic state, whose order, uneven filling of the orbitals or slight distortion can give a site a gradient or an asymmetry that the structure's symmetry forbids. Where it makes a site's atoms differ, the largest is given. An NQR line leaves out the hyperfine field of that order, which would split it.", "The remaining notes are on the crystal's structure and ground state.", "r²SCAN can give a metal moments that are too large, or that the real one lacks, and can choose the wrong order."], "caution": "Some of these results are doubtful; see the notes after them.", "values": {"sites": {"Sr": {"Vzz_1e21_V_per_m2": -1.42, "asymmetry": 0.89, "isotope": "87Sr", "quadrupole_coupling_size_MHz": 10.5, "highest_NQR_line_MHz": 1.63}, "Fe": {"Vzz_1e21_V_per_m2": -4.04, "asymmetry": 0.04}, "Ge": {"Vzz_1e21_V_per_m2": 10.0, "asymmetry": 0.38, "isotope": "73Ge", "quadrupole_coupling_size_MHz": 47.4, "highest_NQR_line_MHz": 7.8}, "N": {"Vzz_1e21_V_per_m2": -1.75, "asymmetry": 0.26, "Vzz_axis": "towards a neighbouring Fe", "isotope": "14N", "quadrupole_coupling_size_MHz": 0.865, "highest_NQR_line_MHz": 0.704}}}, "structure": {"cell": {"a": 11.387, "b": 4.14, "c": 7.294, "beta": 127.18}, "sites": [["Sr", "4i", 0.4434, 0, 0.7068], ["Fe", "4i", 0.1846, 0, 0.0787], ["Ge", "4i", 0.177, 0, 0.7368], ["N", "2a", 0, 0, 0]], "relaxed_in": "r²SCAN", "starting_structure": "a calculated one, made by putting other elements into a structure from the Materials Project or the Crystallography Open Database and relaxing it with the learned potential PET-OMat"}, "ground_state": {"method": "r²SCAN", "program": "dft", "energy_above_hull_meV_per_atom": 0, "magnetic_order": "antiferromagnetic"}, "notes_on_the_results": {"notes": ["By Löwdin's projections, N's p orbital along the axis of Vzz holds 1.42 electrons, and the two across it 1.40 each on average. These counts move charge from anions to cations, so they compare only between sites with like neighbours, and to about 0.03 electron. In our tests an imbalance of under 0.2 electron followed the gradient poorly.", "At Sr, Fe and Ge, a coarser mesh of k-points may change the gradient by up to a quarter, or by 0.04 × 10²¹ V/m² where it is small.", "Where the asymmetry is near 1, Vzz's sign and axis say little."]}, "run_times": {"this_property": ["r²SCAN single point with electric field gradients, 2 runs (14 atoms, spin-polarised): 37 s (384 k-points) and 96 s (768 k-points) on 16 vCPUs (AMD EPYC).", "r²SCAN single point (14 atoms, 384 k-points, spin-polarised): 47 s on 16 vCPUs (AMD EPYC).", "Together these used 48 vCPU-minutes."]}}